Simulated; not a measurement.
{"formula": "Na3MgIr2O6", "space_group": "C2/m", "property": "refractive index and optical absorption", "method": {"name": "r²SCAN by independent particles, moved to HSE06's gap, without excitons, local fields, phonons or spin–orbit coupling", "program": "The DFT code (and the DFT code for the ground state's spin–orbit coupling)", "known_error": "We have no test on magnets, and in our tests on 54 other crystals with direct gaps over 1.2 eV, it missed the refractive index measured below the gap by 3% on average."}, "notes": ["Spin–orbit coupling, which is left out, may change the gap and this spectrum.", "The onsets share the error of HSE06's gap. We have no test on such magnets, and in our tests on 44 magnetic insulators of 3d metals HSE06 missed the measured gap by 0.7 eV on average.", "The remaining notes are on the crystal's structure and ground state.", "With spin–orbit coupling a gap in r²SCAN is usually too narrow, so it needn't be nearer the real one than the gap without.", "r²SCAN can choose the wrong magnetic order, or give one to a crystal that really has none."], "caution": "Some of these results are doubtful; see the notes after them.", "structure": {"cell": {"a": 5.469, "b": 9.002, "c": 5.512, "beta": 108.24}, "sites": [["Na", "2a", 0, 0, 0], ["Na", "4g", 0, 0.331, 0], ["Mg", "2d", 0, 0.5, 0.5], ["Ir", "4h", 0, 0.1614, 0.5], ["O", "4i", 0.2442, 0, 0.7155], ["O", "8j", 0.2318, 0.3288, 0.6977]], "relaxed_in": "r²SCAN", "starting_structure": "a guess, made by putting other elements into another crystal's structure, and relaxing or resizing it with learned potentials"}, "values": {"refractive_index_at_long_wavelengths": 2.42, "electronic_permittivity": 5.98, "refractive_index_at_589_nm": 2.27, "refractive_index_at_589_nm_by_polarisation": {"at 14° from b": 1.99, "at 7° from c": 2.03, "at 17° from a": 2.81}, "birefringence_at_long_wavelengths": 0.901, "birefringence_at_589_nm": 0.82, "abbe_number": null, "onset_of_direct_absorption_at_1_per_μm_eV": 1.58, "onset_above_band_gap_eV": 0.0, "onset_of_direct_absorption_at_10_per_μm_eV": 1.63, "direct_absorption_at_589_nm_per_μm": 22, "efficiency_of_an_ideal_solar_cell_0.5_μm_thick_by_direct_absorption_percent": 28.7}, "ground_state": {"method": "r²SCAN", "program": "The DFT code, and the DFT code for spin–orbit coupling, in r²SCAN's locally collinear form", "energy_above_hull_meV_per_atom": 0, "magnetic_order": "antiferromagnetic", "kind_of_order_is_decided_in_this_method": false}, "notes_on_the_results": {"notes": ["Every transition is moved up by 0.94 eV, which makes the least direct gap 1.58 eV, as in HSE06. That is also its band gap.", "The transition across r²SCAN's least direct gap is weak: its Kane energy 2|p|²/m is 0.03 eV, as a mean over polarisations. No transition at that point up to 3.0 eV higher has a mean Kane energy of 1 eV. But absorption is strong just above that gap, so the transition across the least direct gap doesn't describe the edge.", "The polarisations' onsets lie close together: their spread, from where one reaches 1 per μm to where all do, is 0.04 eV.", "Up to 9 eV, the mean ε₂, smoothed by 0.1 eV, has peaks of 7.1 at 1.9 eV, 2.8 at 4.4 eV and 9.1 at 7.5 eV.", "Light of 589 nm lies above the direct gap, so the index there is the real part of a complex one, which we haven't tested and which can change fast with the wavelength. The mean index doesn't rise from 656 nm to 486, where it is 2.93 and 1.76, so it has no Abbe number.", "The mean indices, the absorption, its onsets and the efficiency are from n and k averaged over the three principal polarisations, whose permittivities are the eigenvalues of the complex tensor. The electronic permittivity is the mean of those eigenvalues in the static limit, and so needn't be the mean index squared. At 589 nm the three polarisations have indices of 2.03, 2.04 and 2.74, and coefficients 4πk/λ of 0.70, 60 and 6.7 per μm. The principal polarisations aren't all linear here, so their indices differ from those of linear ones, which give the birefringence. Where the polarisations differ much, a real film or powder can be far from their mean, depending on its grains' size and orientation. Strong transitions at lower photon energies push at least one polarisation's ε₁ near or below zero there. Local fields and those transitions' lifetimes would move and weaken that resonance, so the values at this wavelength are only rough.", "Sunlight (AM1.5G) offers 26.1 mA/cm² above the band gap of 1.58 eV, of which a film 500 nm thick on a mirror, with no reflection at its front, absorbs 24.3. With only the radiative loss of a perfect absorber with that gap, a film's efficiency would be 28.7%. That is as uncertain as the absorption near the edge.", "The shift exceeds the gap that it corrects, so the strength of the absorption near the edge is uncertain. Where that absorption is strong, the index is uncertain too, even at long wavelengths. In a magnet one shift for all transitions is crude, and those within an ion's own shell, which colour many such crystals, are missing. If p, d or f levels of Ir form a band edge, spin–orbit coupling mixes them, which can brighten a weak or forbidden transition, though not one that parity forbids.", "The remaining notes are on the crystal's structure and ground state.", "The magnetic order is undecided, since the lowest states are too close to rank with confidence.", "The gap depends on the order: in r²SCAN and on the same k-points, another state, with a net moment of 1.0 μB per formula unit, has a gap that is 0.20 eV narrower.", "Where a spin is spread over several atoms, as here, the gap in r²SCAN was typically about half of HSE06's in our tests.", "The two runs' gaps are 0.50 eV with the coupling and 0.65 eV without it, and the gap that is given adds that change to the ground state's own. The spins' common axis was held where it started, and another may be lower in energy.", "With spin–orbit coupling, Ir's spin density can point many ways within each atom, and r²SCAN has no unique form for that. The run with it takes the locally collinear form, which follows the spin's direction at each point. The gap and Ir's spin can depend strongly on that choice, and on the code. The projected form, which is the DFT code's default and takes only the spin along one axis, tends to give narrower gaps, and the multicollinear form wider ones. None is known to be the most accurate."]}, "run_times": {"this_property": ["HSE06 single point with band energies (24 atoms, 32 k-points, bands at 8 k-points, spin-polarised): 2.1 min on 16 vCPUs (Intel Xeon).", "r²SCAN single point with independent-particle optics (24 atoms, 144 k-points, 36-point k-mesh for the optics, 188 bands, k·p interpolation between the k-points, spin-polarised): 73 s on 16 vCPUs (AMD EPYC).", "r²SCAN single point with independent-particle optics (24 atoms, 144 k-points, 1 k-point for the optics, 50 empty bands, spin-polarised): 46 s on 16 vCPUs (Intel Xeon).", "Together these used 65 vCPU-minutes."]}}